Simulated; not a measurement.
{"formula": "ZnGeO3", "space_group": "Pnma", "property": "phonon spectrum", "method": {"name": "harmonic phonons by finite displacements in r²SCAN", "program": "The DFT code for the forces and phonopy 4.13 for the interpolation, with our own scripts for the force constants and sums", "known_error": "In our tests of r²SCAN on insulators without moments, the highest optical frequency at Γ, without any longitudinal shift, was typically 1.3% from the measured one (91 crystals) and the entropy at 298 K 1.2% (62), with nine in ten within about 6 and 4%, but one soft polar mode was 30% too low."}, "notes": ["The force constants are from frozen waves at 9 distinct wavevectors, on a superlattice that is at least 14 Å across.", "The LO–TO splitting is from Born charges and ε∞ found by perturbation theory with r²SCAN.", "The optical frequencies at Γ are without the shift of the longitudinal modes.", "The sums over the modes are given whether or not the crystal survives to each temperature, and leave out anharmonicity and thermal expansion.", "An instability between the calculated wavevectors could be missed, as could a weak one to a uniform strain.", "The Debye temperature is that of a Debye spectrum with the same mean frequency, and can lie far from the usual one, which rests on the sound waves.", "The dispersion's lines are in the reciprocal axes of the conventional cell, and run from Γ up to the wave that doubles the primitive cell. A point with * is interpolated, which is least sure for the lowest branches, and can make a real mode imaginary. At ζ = 0 the longitudinal modes have their shift for that direction.", "Wavevectors q are in the reciprocal axes of the conventional cell.", "The remaining notes are on the crystal's structure and ground state.", "The gap in r²SCAN is typically 20 to 30% too narrow, by our tests."], "structure": {"cell": {"a": 5.073, "b": 7.314, "c": 4.992}, "sites": [["Zn", "4c", 0.0393, 0.25, 0.4951], ["Ge", "4a", 0, 0, 0], ["O", "4c", 0.4419, 0.25, 0.6142], ["O", "8d", 0.191, 0.5608, 0.6849]], "relaxed_in": "r²SCAN", "starting_structure": "a calculated one from the Materials Cloud three-dimensional crystals database, as copied in the data set Massive Atomic Diversity"}, "values": {"has_imaginary_modes": false, "highest_frequency_cm-1": 781, "optical_frequencies_at_gamma_cm-1": [44, 115, 130, 130, 130, 138, 159, 160, 184, 185, 190, 191, 197, 198, 200, 237, 240, 253, 254, 281, 285, 307, 310, 312, 319, 322, 323, 340, 344, 362, 376, 402, 417, 436, 440, 441, 470, 483, 493, 498, 501, 521, 539, 549, 558, 561, 582, 606, 618, 624, 642, 668, 672, 695, 722, 757, 759], "highest_longitudinal_frequency_at_gamma_cm-1": 781, "frequencies_at_zone_boundary_cm-1": {"q = (0, 1/2, 0)": [83, 83, 94, 94, 118, 118, 132, 132, 148, 148, 155, 155, 190, 190, 190, 190, 225, 225, 248, 248, 257, 257, 269, 269, 301, 301, 322, 322, 326, 326, 356, 356, 359, 359, 436, 436, 452, 452, 467, 467, 491, 491, 518, 518, 538, 538, 546, 546, 592, 592, 608, 608, 656, 656, 686, 686, 706, 706, 762, 762], "q = (1/2, 0, 0)": [84, 84, 101, 101, 119, 119, 121, 121, 160, 160, 161, 161, 178, 178, 214, 214, 247, 247, 247, 247, 261, 261, 285, 285, 287, 287, 325, 325, 327, 327, 341, 341, 404, 404, 424, 424, 436, 436, 462, 462, 483, 483, 538, 538, 549, 549, 549, 549, 591, 591, 611, 611, 629, 629, 662, 662, 742, 742, 761, 761], "q = (0, 1/2, 1/2)": [89, 89, 114, 114, 119, 119, 133, 133, 147, 147, 164, 164, 190, 190, 208, 208, 248, 248, 260, 260, 264, 264, 269, 269, 288, 288, 295, 295, 323, 323, 325, 325, 414, 414, 429, 429, 443, 443, 457, 457, 480, 480, 512, 512, 538, 538, 584, 584, 591, 591, 609, 609, 616, 616, 632, 632, 756, 756, 767, 767], "q = (1/2, 0, 1/2)": [91, 91, 111, 111, 126, 126, 127, 127, 159, 159, 162, 162, 188, 188, 200, 200, 218, 218, 223, 223, 259, 259, 274, 274, 293, 293, 322, 322, 356, 356, 370, 370, 380, 380, 438, 438, 452, 452, 475, 475, 488, 488, 492, 492, 525, 525, 593, 593, 601, 601, 603, 603, 646, 646, 679, 679, 729, 729, 731, 731], "q = (1/2, 1/2, 0)": [101, 101, 101, 101, 126, 126, 126, 126, 146, 146, 146, 146, 218, 218, 218, 218, 252, 252, 252, 252, 277, 277, 277, 277, 299, 299, 299, 299, 324, 324, 324, 324, 417, 417, 417, 417, 464, 464, 464, 464, 493, 493, 493, 493, 550, 550, 550, 550, 605, 605, 605, 605, 641, 641, 641, 641, 754, 754, 754, 754], "q = (0, 0, 1/2)": [104, 104, 104, 104, 120, 120, 127, 127, 142, 142, 153, 153, 194, 194, 211, 211, 231, 231, 257, 257, 264, 264, 279, 279, 280, 280, 295, 295, 323, 323, 346, 346, 409, 409, 410, 410, 431, 431, 486, 486, 491, 491, 506, 506, 525, 525, 573, 573, 592, 592, 624, 624, 625, 625, 627, 627, 753, 753, 769, 769], "q = (1/2, 1/2, 1/2)": [112, 112, 112, 112, 122, 122, 122, 122, 163, 163, 163, 163, 194, 194, 194, 194, 229, 229, 229, 229, 265, 265, 265, 265, 321, 321, 321, 321, 356, 356, 356, 356, 398, 398, 398, 398, 464, 464, 464, 464, 493, 493, 493, 493, 566, 566, 566, 566, 595, 595, 595, 595, 660, 660, 660, 660, 735, 735, 735, 735]}, "dispersion_cm-1": {"(ζ, 0, 0)": {"ζ = 0": [0, 0, 0, 44, 126, 130, 130, 130, 138, 159, 160, 184, 185, 190, 191, 197, 200, 205, 237, 240, 253, 255, 281, 285, 307, 312, 318, 319, 322, 323, 344, 362, 369, 402, 417, 436, 440, 441, 470, 483, 491, 493, 498, 501, 539, 545, 549, 558, 561, 582, 606, 625, 634, 642, 672, 695, 722, 757, 759, 768], "ζ = 1/4*": [60, 61, 102, 107, 115, 125, 127, 137, 138, 142, 162, 164, 170, 181, 196, 202, 214, 225, 230, 237, 257, 275, 287, 289, 307, 311, 311, 319, 320, 343, 344, 347, 372, 413, 425, 430, 433, 437, 457, 480, 485, 487, 523, 540, 541, 542, 548, 550, 576, 593, 605, 606, 622, 626, 677, 706, 711, 755, 758, 766], "ζ = 1/2": [84, 84, 101, 101, 119, 119, 121, 121, 160, 160, 161, 161, 178, 178, 214, 214, 247, 247, 247, 247, 261, 261, 285, 285, 287, 287, 325, 325, 327, 327, 341, 341, 404, 404, 424, 424, 436, 436, 462, 462, 483, 483, 538, 538, 549, 549, 549, 549, 591, 591, 611, 611, 629, 629, 662, 662, 742, 742, 761, 761]}, "(0, ζ, 0)": {"ζ = 0": [0, 0, 0, 115, 122, 130, 130, 130, 138, 159, 160, 185, 190, 190, 191, 197, 198, 200, 237, 253, 254, 281, 285, 299, 307, 310, 312, 322, 323, 336, 340, 344, 362, 376, 402, 436, 440, 441, 470, 483, 493, 498, 501, 521, 539, 549, 558, 561, 582, 585, 606, 618, 641, 668, 672, 695, 697, 722, 757, 759], "ζ = 1/4*": [45, 49, 81, 112, 115, 126, 126, 129, 142, 144, 164, 181, 183, 189, 197, 197, 204, 215, 239, 245, 259, 270, 280, 289, 300, 306, 309, 322, 333, 335, 344, 351, 357, 371, 418, 436, 438, 448, 474, 479, 494, 494, 499, 529, 533, 537, 554, 566, 575, 597, 603, 615, 646, 664, 677, 694, 697, 717, 760, 761], "ζ = 1/2": [83, 83, 94, 94, 118, 118, 132, 132, 148, 148, 155, 155, 190, 190, 190, 190, 225, 225, 248, 248, 257, 257, 269, 269, 301, 301, 322, 322, 326, 326, 356, 356, 359, 359, 436, 436, 452, 452, 467, 467, 491, 491, 518, 518, 538, 538, 546, 546, 592, 592, 608, 608, 656, 656, 686, 686, 706, 706, 762, 762]}, "(0, 0, ζ)": {"ζ = 0": [0, 0, 0, 44, 115, 130, 130, 134, 138, 159, 160, 184, 185, 190, 191, 197, 198, 212, 237, 240, 253, 254, 285, 299, 307, 310, 319, 322, 323, 340, 343, 344, 367, 376, 402, 417, 436, 441, 470, 477, 483, 498, 501, 521, 539, 549, 558, 561, 582, 606, 618, 625, 634, 642, 668, 672, 695, 757, 759, 781], "ζ = 1/4*": [62, 66, 84, 109, 127, 128, 128, 130, 139, 144, 149, 178, 179, 188, 195, 201, 207, 220, 237, 245, 258, 258, 285, 290, 299, 302, 319, 324, 327, 329, 337, 344, 377, 396, 406, 414, 436, 450, 451, 481, 481, 513, 515, 518, 522, 539, 548, 556, 600, 612, 616, 621, 628, 632, 636, 653, 731, 760, 761, 777], "ζ = 1/2": [104, 104, 104, 104, 120, 120, 127, 127, 142, 142, 153, 153, 194, 194, 211, 211, 231, 231, 257, 257, 264, 264, 279, 279, 280, 280, 295, 295, 323, 323, 346, 346, 409, 409, 410, 410, 431, 431, 486, 486, 491, 491, 506, 506, 525, 525, 573, 573, 592, 592, 624, 624, 625, 625, 627, 627, 753, 753, 769, 769]}}, "density_of_states": {"bin_width_cm-1": 40, "percent_of_modes": [0, 1, 7, 9, 7, 6, 7, 8, 7, 3, 6, 5, 6, 5, 5, 7, 3, 1, 5, 1]}, "mean_frequency_cm-1": 376, "mean_frequency_by_element_cm-1": {"Zn": 175, "Ge": 276, "O": 476}, "debye_temperature_of_the_mean_frequency_K": 721, "widest_gap_cm-1": 0, "zero_point_energy_meV_per_atom": 69.9, "vibrational_free_energy_meV_per_atom": {"50 K": 70, "100 K": 69, "200 K": 61, "298 K": 46, "600 K": -35, "1000 K": -197}, "vibrational_entropy_J_per_K_mol_atoms": {"50 K": 0.8, "100 K": 3.9, "200 K": 11.2, "298 K": 17.9, "600 K": 32.7, "1000 K": 44.8}, "isochoric_heat_capacity_J_per_K_mol_atoms": {"50 K": 2.3, "100 K": 7.0, "200 K": 14.5, "298 K": 18.6, "600 K": 23.0, "1000 K": 24.2}, "isochoric_specific_heat_at_298_K_J_per_g_K": 0.501, "mean_on_site_force_constant_N_per_m": {"Zn": 151, "Ge": 392, "O": 242}, "rms_displacement_along_one_axis_at_298_K_Å": {"Zn": 0.078, "Ge": 0.053, "O": 0.072}, "rms_displacement_along_one_axis_at_0_K_Å": {"Zn": 0.042, "Ge": 0.032, "O": 0.053}, "rms_displacement_by_axis_at_298_K_Å": {"Zn": {"a": 0.075, "b": 0.085, "c": 0.074}, "Ge": {"a": 0.052, "b": 0.055, "c": 0.053}, "O": {"a": 0.072, "b": 0.075, "c": 0.069}}}, "ground_state": {"method": "r²SCAN", "program": "dft", "energy_above_hull_meV_per_atom": 100, "magnetic_order": "none"}, "notes_on_the_results": {"notes": ["The zone's boundary is listed only where a wave doubles the cell. The softest mode there has 38% of its kinetic energy on Zn, 37% on Ge and 25% on O, and moves the atoms mostly along a.", "The spectrum has no gap wider than 6 cm⁻¹.", "The remaining notes are on the crystal's structure and ground state.", "Another structure of this formula, one from the Materials Project in space group R-3, lies 84 meV per atom below the crystal."]}, "run_times": {"this_property": ["r²SCAN single point (20 atoms, 128 k-points): 15 s on 4 vCPUs (AMD EPYC).", "r²SCAN single point, 110 runs: from 7 s (20 atoms, 128 k-points) to 68 s (80 atoms, 32 k-points) on 16 vCPUs, summing to 51 min.", "r²SCAN DFPT permittivity and Born charges with their ground state (20 atoms, 90 k-points, further k-points of its own for the field's response): 16 s on 16 vCPUs (AMD EPYC).", "phonopy, phonon spectrum and thermal properties from given force constants (20 atoms): 10 s on 4 vCPUs (Intel Xeon).", "phonopy, phonon density of states from given force constants (20 atoms): 4 s on 4 vCPUs (Intel Xeon).", "phonopy, phonon dispersion from given force constants (20 atoms): 2 s on 4 vCPUs (Intel Xeon).", "Together these used 14 vCPU-hours."]}}